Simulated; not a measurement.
{"property": "XPS core-level shifts at a defect", "host": "4H-SiC", "formula": "SiC", "space_group": "P6_3mc", "defect": "Cl on a site of C next to Sc on a site of Si", "symbol": "Cl_C–Sc_Si(-2)", "charge": -2, "series": ["Core-level shifts of Cl in 4H-SiC", "Core-level shifts of Sc in 4H-SiC", "Core-level shifts of the host's atoms around a guest on a site of C next to Sc on a site of Si in 4H-SiC"], "method": "Every value is calculated by DFT, and not measured, in the plane-wave PAW program VASP 6.6.1. The cell has 160 sites, on a lattice from r²SCAN in our DFT code, with one mean-value k-point, a cutoff of 410 eV and the PAW files C, Cl_GW, Sc_sv and Si_GW. The start is the lowest state of this charge in an earlier search of many sites, shapes and spins, in r²SCAN and HSE06. Its relaxation is in the meta-GGA r²SCAN, as a closed shell. That state's bonds, charges and core levels are used to choose at most three atoms, within 5.5 Å of the defect. On that structure, r²SCAN, the screened hybrid HSE06 and the GGA PBEsol give each one's binding energy as the difference of two total energies (ΔSCF), without and with a whole core hole. Its electron leaves the cell, the valence electrons relax, and the atoms and the other core electrons are held. The hole has no spin, and there is no spin–orbit coupling. Such an energy holds a constant of the PAW file, so only its shift is given, from a reference in the same supercell. Our own code aligns each cell with the perfect one by its far atoms' core levels, and takes out the potential of a charged defect's images, as Kumagai and Oba's point charges (Phys. Rev. B 89, 195205) in the crystal's calculated static permittivity. Bader charges are from critic2, with the smooth valence density summed in the whole density's basins, so they can differ from all-electron ones. The warm-ups start from neutral atoms' density, which in a charged cell draws a harmless warning from VASP's mixer (BRMIX).", "definitions": "A positive shift is to a higher binding energy. It's that between two peaks of one sample, with one Fermi level, in the limit of few defects. A defect that moves the Fermi level also moves all the peaks together, which isn't counted. A charged defect's own potential is counted, with no screening by free carriers or by a nearby defect of the other sign. The initial-state part is from the Kohn–Sham core level in the ground state, and the screening part is the rest, which is negative where the electrons screen the hole better than at the reference. The final state is the one that an SCF with a closed shell reached, and there are no satellites, widths or intensities. Few atoms lie beside a dilute defect, so a shift doesn't show that its peak could be seen. A small v is a vacancy.", "lab_check": "This method missed its lab check, whose mark was a mean miss of 25%. On 36 shifts of a host's atom with one or two known bonds changed, r²SCAN's mean miss was 0.63 eV, or 56% of the measured shifts' mean size (59% in HSE06 and 52% in PBEsol). Of the 34 that were measured at 0.3 eV or more, it gave 33 the right sign and 1 almost no shift, but it gave the smaller shift of Si–H in silicon the wrong sign. All are lines of O, C, Si, Ge or As, so no metal's line was checked, and none was measured at a lone defect in a bulk crystal. They are of the same bond at a surface, at an interface or in a film, where its strain, screening and charge differ. Our shift was too large in 13 of the 14 where our defect was charged (mostly O–H), and too small in 15 of the 22 where it was neutral. On 6 shifts between two forms of a guest, mostly in heavily doped or implanted samples, r²SCAN's mean miss was 2.55 eV (89%), with every sign right. Most of that miss is from two shifts in SiO₂ between forms of opposite charge, which it made about 2.5 times too large.", "known_error": "In our tests in r²SCAN, a cell about twice as large moved 35 shifts at 16 charged defects by a mean 0.02 eV (1.5% of their mean size) and at most 0.08, and 12 shifts at 6 neutral ones by a mean 0.04 eV (6%) and at most 0.15, at a deep defect in silicon. A cutoff of 600 eV with harder PAW files for the light elements moved 20 shifts by a mean 0.01 eV (0.7%). Like atoms' core levels in the perfect cells differ by up to 0.04 eV, and mostly by under 0.01, so a shift of under 0.1 eV means little. Searching 61 defects again, with three times the random moves, found a lower state at 7 of their 183 stable charges (4%).", "notes": ["In our tests on a few gas molecules, the frozen core of this PAW file for Si made Si 2p shifts about 10% larger than all-electron ΔSCF's in PySCF with bonds to F or Cl, and about 20% with bonds to O."], "lines": [{"line": "Cl 2p", "atom": "Cl1", "which": "the defect's own Cl", "neighbours_in_r²SCAN": "3 Si at 2.12 to 2.57 Å and 1 Sc at 2.31 Å", "Bader_charge_in_r²SCAN_e": -0.85, "against": "the line of Cl_C(+3) in the same crystal", "shift_eV": {"r²SCAN": -3.08, "HSE06": -3.06, "PBEsol": -2.95}, "agreement_between_methods": "The three methods agree on the sign. They span 0.13 eV, or 4% of their mean size.", "parts_in_r²SCAN_eV": {"initial_state": -3.27, "screening": 0.19}, "alignment_and_images_included_in_r²SCAN_eV": -1.58, "reference_sites_in_r²SCAN": [{"neighbours": "4 Si at 2.28 to 2.38 Å", "Bader_charge_e": -0.92}]}, {"line": "Sc 2p", "atom": "Sc2", "which": "the defect's own Sc", "neighbours_in_r²SCAN": "3 C at 2.07 to 2.14 Å and 1 Cl at 2.31 Å", "Bader_charge_in_r²SCAN_e": 1.7, "against": "the line of Sc_Si(-1) in the same crystal", "note": "With the hole the lowest empty level lies only 0.02 eV in r²SCAN and 0.02 eV in PBEsol above the highest filled one, at this k-point, and the far atoms feel only part of the charge that they do of a hole in the perfect crystal (55% in r²SCAN and 53% in PBEsol). So some charge may have fallen towards that hole, or another final state may lie close by, and this shift is less sure.", "shift_eV": {"r²SCAN": 0.06, "HSE06": 0.2, "PBEsol": -0.01}, "agreement_between_methods": "The three methods don't settle the sign, as at least one is within 0.1 eV of zero. They span 0.21 eV.", "parts_in_r²SCAN_eV": {"initial_state": 0.45, "screening": -0.39}, "alignment_and_images_included_in_r²SCAN_eV": -0.18, "reference_sites_in_r²SCAN": [{"neighbours": "4 C at 2.11 to 2.14 Å", "Bader_charge_e": 1.7}]}, {"line": "Si 2p", "atom": "Si8", "which": "the Si whose bonds the defect changes most, or one of several such, which is on or near a site of its own, 2.6 Å from the nearest part of the defect", "neighbours_in_r²SCAN": "3 C at 1.85 to 1.86 Å and 3 Si at 2.43 to 2.51 Å", "Bader_charge_in_r²SCAN_e": 1.85, "against": "the line of Si on the same kind of site in the perfect crystal", "shift_eV": {"r²SCAN": -1.64, "HSE06": -1.7, "PBEsol": -1.5}, "shift_from_the_mean_line_of_all_its_sites_eV": {"r²SCAN": -1.62, "HSE06": -1.68, "PBEsol": -1.48}, "agreement_between_methods": "The three methods agree on the sign. They span 0.20 eV, or 12% of their mean size.", "parts_in_r²SCAN_eV": {"initial_state": -1.24, "screening": -0.4}, "alignment_and_images_included_in_r²SCAN_eV": -0.49, "reference_sites_in_r²SCAN": [{"share": 0.5, "neighbours": "4 C at 1.88 to 1.89 Å", "Bader_charge_e": 2.74, "shift_from_the_mean_eV": -0.02}, {"is_this_atom's": true, "share": 0.5, "neighbours": "4 C at 1.89 to 1.90 Å", "Bader_charge_e": 2.73, "shift_from_the_mean_eV": 0.02}]}], "structure_in_r²SCAN": {"shape": "One Cl lies 0.37 Å from a 4-fold site of C, with 3 Si at 2.12 to 2.57 Å and 1 Sc at 2.31 Å. One Sc lies on a 4-fold site of Si, with 3 C at 2.07 to 2.14 Å and 1 Cl at 2.31 Å. Those two atoms are 2.31 Å apart. Of the host's other atoms, these have drawn together: Si–Si from 3.08 to 2.47 Å, Si–Si from 3.08 to 2.43 Å, Si–Si from 3.08 to 2.50 Å, Si–Si from 3.08 to 2.51 Å and Si–Si from 3.08 to 2.47 Å, and 1 more pairs. The site of C that holds Cl is of kind 1 of 2, which has 4 Si at 1.88 to 1.90 Å in the perfect crystal. The site of Si that holds Sc is of kind 1 of 2, which has 4 C at 1.88 to 1.89 Å in the perfect crystal.", "largest_force_eV_per_Å": 0.02, "triplet_above_the_closed_shell_at_this_structure_and_k_point_eV": 0.97, "nearest_and_most_shifted_atoms": {"columns": "atom, x, y and z (Å from the defect's middle), Bader charge (e), and initial-state shift (eV; C 1s, Cl 2p, Sc 2p and Si 2p) from its own site in the perfect crystal, or for one of the defect's own atoms from its reference", "rows": ["Cl1 0.973 0.546 -0.301 -0.85 -3.27", "Sc2 -0.973 -0.546 0.302 +1.70 +0.45", "C3 -2.656 0.496 -0.293 -2.64 -1.49", "C4 -0.876 -2.540 -0.286 -2.64 -1.41", "Si5 2.494 -0.680 0.529 +2.72 +0.34", "C6 -0.875 -0.518 2.435 -2.64 -1.24", "Si7 0.663 2.846 0.676 +1.91 -1.16", "Si8 0.652 0.365 -2.847 +1.85 -1.24", "C9 2.268 3.076 -0.227 -2.78 -0.58", "C10 3.816 0.364 -0.198 -2.74 -0.26", "C11 -0.955 -0.556 -2.656 -2.79 -0.39", "C12 2.262 -0.553 -2.756 -2.79 -0.56", "C13 0.660 2.218 -2.757 -2.79 -0.62", "Si14 -2.485 0.395 -2.117 +2.75 -0.73", "Si15 -0.891 -2.352 -2.114 +2.75 -0.71", "Si16 -4.017 -0.500 0.397 +2.75 -0.63", "Si17 -2.462 2.174 0.405 +2.76 -0.75"]}, "references": {"Cl_C(+3)": "One Cl lies on a 4-fold site of C, with 4 Si at 2.28 to 2.38 Å. The site of C that holds Cl is of kind 2 of 2, which has 4 Si at 1.89 Å in the perfect crystal.", "Sc_Si(-1)": "One Sc lies on a 4-fold site of Si, with 4 C at 2.11 to 2.14 Å. The site of Si that holds Sc is of kind 1 of 2, which has 4 C at 1.88 to 1.89 Å in the perfect crystal."}, "primitive_cell_Å": ["3.0779 0.0000 0.0000", "-1.5390 2.6655 0.0000", "0.0000 0.0000 10.0772"], "supercell_matrix": [[0, 4, 0], [2, -1, -1], [-5, -2, 0]], "nearest_image_Å": 12.3}, "run_times": ["r²SCAN relaxation in VASP, with core levels and a triplet's single point, 3 runs (160 atoms): 298 to 446 s each on 16 vCPUs (AMD EPYC).", "r²SCAN relaxation of the perfect cell in VASP, with core levels and Bader charges (160 atoms): 369 s on 16 vCPUs (AMD EPYC).", "r²SCAN single point in VASP, and its Bader charges in critic2, 4 runs (160 atoms): 177 to 294 s each on 16 vCPUs (AMD EPYC).", "r²SCAN single points without a core hole and with each, in VASP, from a semilocal warm-up, 5 runs (160 atoms): 379 to 1,259 s each on 16 vCPUs (AMD EPYC, Intel Xeon).", "HSE06 single point without a core hole, in VASP, from a semilocal warm-up, 4 runs (160 atoms): 411 to 722 s each on 16 vCPUs (AMD EPYC, Intel Xeon).", "HSE06 single point with a core hole, in VASP, from a semilocal warm-up, 9 runs (160 atoms): 397 to 7,284 s each on 16 vCPUs (AMD EPYC, Intel Xeon).", "PBEsol single points without a core hole and with each, in VASP, from a semilocal warm-up, 5 runs (160 atoms): 153 to 754 s each on 16 vCPUs (AMD EPYC).", "PBEsol single point without a core hole, in VASP, from a semilocal warm-up (160 atoms): 72 s on 16 vCPUs (AMD EPYC)."]}